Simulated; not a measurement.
{"material": "TiN(001) on KBr(110) (rock salt structure)", "family": "metal films on oxides and halides", "design": {"metal": "TiN(001)", "substrate": "KBr(110)"}, "interface": "TiN(001) on KBr(110) (rock salt structure)", "metal_structure": "rock salt", "model": "A clean film on a clean face, at 0 K. It is strained to a common cell with at least six of its atoms to a layer, and never to a smaller one or a multiple of that, even where the two lattices match, so it usually meets the face at many different sites. The work of adhesion is the work to part them, or twice the metal's surface energy if that is less. The contact angle follows from it by the Young–Dupré equation.", "method": "r²SCAN+rVV10 with PAW at 450 eV, in the DFT code. The learned potential PET-MAD searched for the face's reconstruction and the film's placing, and DFT relaxed the lowest that it found, with the ceramic's lower half held and the film's outer layers rigid. There is no dipole correction. Each material's crystal and surface energy, and an insulator's band edges, were calculated once beforehand, and aren't among this design's timed runs.", "check_against_measurements": {"summary": "The work of adhesion was compared with published wetting, mostly read at second hand (Harding 1970, Ogino 1973, Li 1992, Gladkikh 2015, and others). Nearly all is of liquid drops, whose works were divided by 0.78, the median ratio of the liquids' measured tensions to the calculated surface energies. On 46 pairs, changes were 0.73 J/m² off, against 0.84 for predicting none, but changes of substrate alone were no better than predicting none, and Fe, Co and Ni on silica came out about 1 J/m² too low. So the least change is supported only for a change of metal. A single contact angle, fitted to all pairs, does better, at 0.60. Pairs that reacted in the laboratory were left out, though some are allowed here, such as Ti on MgO. The angle was not scored, and the height and the barrier are unchecked. Three pairs that were found later, on Y₂O₃ and BaTiO₃, were missed by 0.4 to 0.6 J/m², and leave those figures nearly as they are. Only 16 of the listed crystals were compared, so the rest are unchecked, as are films of Sb, Bi and compounds.", "properties": {"work of adhesion": {"bar": "missed, with an error in a change of 0.73 J/m² where at most 0.45 was allowed, and 73% of signs right where 80% were needed", "least_change_taken_as_resolved": "0.8 J/m²"}}, "failed": {"a work of adhesion's change between two substrates": "an error in a change of 0.68 J/m², against a bar of 0.45 and 0.60 for predicting no change"}}, "warnings": ["The film is perfectly ordered, and none of its elements is let gather at a face. Its contact angle is only formal."], "work_of_adhesion_J_per_m2": 0.36, "work_to_part_J_per_m2": 0.36, "work_to_part_before_sides_relax_J_per_m2": 0.42, "work_to_part_by_PET_MAD_J_per_m2": 0.22, "given_back_as_sides_relax_J_per_m2": {"film": 0.04, "ceramic": 0.02}, "contact_angle_degrees": 143, "metal_surface_energy_J_per_m2": 1.78, "ceramic_surface_energy_mean_of_both_faces_J_per_m2": 0.32, "first_layer_above_highest_ceramic_atom_angstrom": 2.96, "first_layer_to_nearest_ceramic_atom": {"N–Br": {"least_angstrom": 3.27, "mean_angstrom": 3.68, "film_atoms": 10, "film_atoms_near_the_least": 4, "near_means_within_angstrom": 0.35}, "N–K": {"least_angstrom": 3.18, "mean_angstrom": 3.74, "film_atoms": 10, "film_atoms_near_the_least": 4, "near_means_within_angstrom": 0.35}, "Ti–Br": {"least_angstrom": 2.95, "mean_angstrom": 3.9, "film_atoms": 10, "film_atoms_near_the_least": 3, "near_means_within_angstrom": 0.35}, "Ti–K": {"least_angstrom": 3.39, "mean_angstrom": 3.91, "film_atoms": 10, "film_atoms_near_the_least": 4, "near_means_within_angstrom": 0.35}}, "in_the_top_angstrom_of_a_cell_of_the_bare_face": "1 Br and 1 K", "area_angstrom2": 90.6, "film_principal_strains": [0.0378, -0.0215], "angle_as_laid_between_film_shortest_in_plane_bond_and_face_shortest_repeat_degrees": 17.4, "k_mesh": [4, 2, 1], "electron_barrier_with_HSE06_edges_eV": 1.36, "ceramic_HSE06_gap_on_its_mesh_eV": 5.69, "barrier_range_over_the_middle_atoms_eV": 0.32, "barrier_definition": "The bulk's HSE06 conduction edge, lined up on the electrostatic potential at the slab's middle atoms, less the slab's r²SCAN+rVV10 Fermi level. The range is the span of those atoms' line-ups. That span is between single sites of a thin, relaxed slab, and isn't the mean's error. In 173 test designs the innermost atoms alone moved the mean by at most about 0.25 eV.", "bulk_HSE06_and_r2SCAN_edges_seconds_on_16_CPUs": 6, "crystals": ["KBr is indexed in Fm-3m, with a = 6.537 Å, as DFT relaxed it. It started from the Crystallography Open Database's entry 9008650, which PET-MAD relaxed first."], "structure_relaxed_by_PET_MAD": {"cell_angstrom": [[0.0, 6.537, 0.0], [-13.866, 0.0, 0.0], [0.0, 0.0, 27.291]], "elements": ["Br", "Br", "Br", "K", "K", "K", "Br", "Br", "Br", "K", "K", "K", "Br", "Br", "Br", "K", "K", "K", "Br", "Br", "Br", "K", "K", "K", "Ti", "Ti", "Ti", "Ti", "Ti", "Ti", "Ti", "Ti", "Ti", "Ti", "N", "N", "N", "N", "N", "N", "N", "N", "N", "N", "Ti", "Ti", "Ti", "Ti", "Ti", "Ti", "Ti", "Ti", "Ti", "Ti", "N", "N", "N", "N", "N", "N", "N", "N", "N", "N", "Ti", "Ti", "Ti", "Ti", "Ti", "Ti", "Ti", "Ti", "Ti", "Ti", "N", "N", "N", "N", "N", "N", "N", "N", "N", "N", "Ti", "Ti", "Ti", "Ti", "Ti", "Ti", "Ti", "Ti", "Ti", "Ti", "N", "N", "N", "N", "N", "N", "N", "N", "N", "N"], "positions_angstrom": [[-9.24, 3.266, 5.5], [-4.618, 3.266, 5.5], [-13.862, 3.266, 5.5], [-9.247, 6.532, 5.529], [-4.625, 6.532, 5.529], [-0.003, 6.532, 5.529], [-6.933, 0.0, 7.754], [-2.311, 0.0, 7.754], [-11.555, 0.0, 7.754], [-6.933, 3.268, 7.754], [-2.311, 3.268, 7.754], [-11.555, 3.268, 7.754], [-9.293, 3.052, 10.125], [-4.629, 3.254, 10.148], [0.028, 3.449, 10.117], [-9.286, -0.212, 10.112], [-4.624, -0.013, 10.164], [0.031, 0.175, 10.109], [-7.067, 5.894, 12.461], [-2.182, 7.124, 12.473], [-11.571, 6.497, 12.544], [-6.992, 2.723, 12.27], [-2.27, 3.758, 12.268], [-11.573, 3.228, 12.332], [-8.817, 7.8, 15.582], [-7.426, 5.203, 15.505], [-6.028, 9.106, 15.623], [-11.594, 6.489, 15.46], [-10.192, 10.418, 15.601], [-15.765, 7.775, 15.499], [-14.371, 5.178, 15.581], [-12.996, 9.096, 15.599], [-18.53, 6.488, 15.574], [-17.162, 10.407, 15.622], [-6.732, 7.173, 15.452], [-5.341, 4.522, 15.412], [-17.851, 8.458, 15.412], [-9.505, 5.84, 15.414], [-8.117, 9.76, 15.36], [-13.682, 7.14, 15.413], [-12.287, 4.507, 15.39], [-10.902, 8.474, 15.394], [-16.458, 5.807, 15.448], [-15.073, 9.759, 15.362], [-8.126, 9.776, 17.57], [-6.749, 7.132, 17.585], [-5.385, 4.546, 17.586], [-10.912, 8.433, 17.566], [-9.521, 5.842, 17.568], [-15.069, 9.738, 17.569], [-13.676, 7.136, 17.567], [-12.283, 4.544, 17.566], [-17.809, 8.431, 17.585], [-16.445, 5.846, 17.582], [-8.823, 7.805, 17.559], [-7.443, 5.185, 17.542], [-6.043, 9.105, 17.58], [-11.596, 6.489, 17.528], [-10.208, 10.409, 17.564], [-15.748, 7.792, 17.54], [-14.369, 5.172, 17.559], [-12.984, 9.105, 17.563], [-18.529, 6.489, 17.562], [-17.149, 10.409, 17.578], [-8.821, 7.797, 19.678], [-7.435, 5.182, 19.678], [-6.048, 9.104, 19.678], [-11.594, 6.49, 19.678], [-10.208, 10.412, 19.678], [-15.754, 7.797, 19.678], [-14.368, 5.182, 19.678], [-12.981, 9.104, 19.678], [-18.528, 6.49, 19.678], [-17.141, 10.412, 19.678], [-6.741, 7.143, 19.678], [-5.355, 4.528, 19.678], [-17.834, 8.45, 19.678], [-9.515, 5.836, 19.678], [-8.128, 9.758, 19.678], [-13.674, 7.143, 19.678], [-12.288, 4.528, 19.678], [-10.901, 8.45, 19.678], [-16.448, 5.836, 19.678], [-15.061, 9.758, 19.678], [-8.128, 9.758, 21.791], [-6.741, 7.143, 21.791], [-5.355, 4.528, 21.791], [-10.901, 8.45, 21.791], [-9.514, 5.836, 21.791], [-15.061, 9.758, 21.791], [-13.674, 7.143, 21.791], [-12.288, 4.528, 21.791], [-17.834, 8.45, 21.791], [-16.448, 5.836, 21.791], [-8.821, 7.797, 21.791], [-7.435, 5.182, 21.791], [-6.048, 9.104, 21.791], [-11.594, 6.49, 21.791], [-10.208, 10.412, 21.791], [-15.754, 7.797, 21.791], [-14.368, 5.182, 21.791], [-12.981, 9.104, 21.791], [-18.528, 6.49, 21.791], [-17.141, 10.412, 21.791]]}, "structure_relaxed_by_DFT": {"cell_angstrom": [[0.0, 6.537, 0.0], [-13.866, 0.0, 0.0], [0.0, 0.0, 27.291]], "elements": ["Br", "Br", "Br", "K", "K", "K", "Br", "Br", "Br", "K", "K", "K", "Br", "Br", "Br", "K", "K", "K", "Br", "Br", "Br", "K", "K", "K", "Ti", "Ti", "Ti", "Ti", "Ti", "Ti", "Ti", "Ti", "Ti", "Ti", "N", "N", "N", "N", "N", "N", "N", "N", "N", "N", "Ti", "Ti", "Ti", "Ti", "Ti", "Ti", "Ti", "Ti", "Ti", "Ti", "N", "N", "N", "N", "N", "N", "N", "N", "N", "N", "Ti", "Ti", "Ti", "Ti", "Ti", "Ti", "Ti", "Ti", "Ti", "Ti", "N", "N", "N", "N", "N", "N", "N", "N", "N", "N", "Ti", "Ti", "Ti", "Ti", "Ti", "Ti", "Ti", "Ti", "Ti", "Ti", "N", "N", "N", "N", "N", "N", "N", "N", "N", "N"], "positions_angstrom": [[-9.24, 3.266, 5.5], [-4.618, 3.266, 5.5], [-13.862, 3.266, 5.5], [-9.247, 6.532, 5.529], [-4.625, 6.532, 5.529], [-0.003, 6.532, 5.529], [-6.933, 0.0, 7.754], [-2.311, 0.0, 7.754], [-11.555, 0.0, 7.754], [-6.933, 3.268, 7.754], [-2.311, 3.268, 7.754], [-11.555, 3.268, 7.754], [-9.288, 3.077, 10.124], [-4.617, 3.256, 10.167], [0.043, 3.427, 10.123], [-9.298, -0.186, 10.157], [-4.628, -0.014, 10.225], [0.036, 0.156, 10.155], [-7.066, 6.022, 12.408], [-2.202, 7.01, 12.417], [-11.574, 6.506, 12.513], [-7.008, 2.838, 12.356], [-2.225, 3.66, 12.365], [-11.558, 3.238, 12.414], [-8.826, 7.794, 15.551], [-7.414, 5.208, 15.507], [-6.033, 9.105, 15.595], [-11.592, 6.491, 15.466], [-10.186, 10.426, 15.572], [-15.772, 7.773, 15.502], [-14.359, 5.188, 15.552], [-12.998, 9.092, 15.571], [-18.527, 6.49, 15.551], [-17.155, 10.411, 15.594], [-6.73, 7.167, 15.457], [-5.344, 4.528, 15.404], [-17.844, 8.453, 15.405], [-9.502, 5.842, 15.426], [-8.113, 9.76, 15.348], [-13.682, 7.139, 15.427], [-12.286, 4.511, 15.384], [-10.899, 8.471, 15.386], [-16.457, 5.814, 15.452], [-15.072, 9.759, 15.347], [-8.127, 9.773, 17.544], [-6.749, 7.139, 17.568], [-5.36, 4.539, 17.568], [-10.904, 8.435, 17.544], [-9.512, 5.844, 17.558], [-15.06, 9.744, 17.542], [-13.675, 7.138, 17.557], [-12.282, 4.546, 17.544], [-17.824, 8.44, 17.567], [-16.438, 5.843, 17.566], [-8.82, 7.806, 17.534], [-7.433, 5.185, 17.532], [-6.047, 9.107, 17.553], [-11.593, 6.49, 17.522], [-10.208, 10.411, 17.54], [-15.753, 7.796, 17.531], [-14.366, 5.175, 17.534], [-12.978, 9.106, 17.539], [-18.526, 6.49, 17.54], [-17.139, 10.41, 17.552], [-8.822, 7.797, 19.658], [-7.435, 5.183, 19.658], [-6.048, 9.105, 19.658], [-11.595, 6.49, 19.658], [-10.208, 10.412, 19.658], [-15.755, 7.797, 19.658], [-14.368, 5.183, 19.658], [-12.981, 9.105, 19.658], [-18.528, 6.49, 19.658], [-17.141, 10.412, 19.658], [-6.742, 7.144, 19.659], [-5.355, 4.529, 19.659], [-17.835, 8.451, 19.659], [-9.515, 5.836, 19.659], [-8.128, 9.758, 19.659], [-13.675, 7.144, 19.659], [-12.288, 4.529, 19.659], [-10.902, 8.451, 19.659], [-16.448, 5.836, 19.659], [-15.061, 9.758, 19.659], [-8.128, 9.758, 21.771], [-6.742, 7.144, 21.771], [-5.355, 4.529, 21.771], [-10.902, 8.451, 21.771], [-9.515, 5.836, 21.771], [-15.061, 9.758, 21.771], [-13.675, 7.144, 21.771], [-12.288, 4.529, 21.771], [-17.835, 8.451, 21.771], [-16.448, 5.836, 21.771], [-8.822, 7.797, 21.771], [-7.435, 5.183, 21.771], [-6.048, 9.105, 21.771], [-11.595, 6.49, 21.771], [-10.208, 10.412, 21.771], [-15.755, 7.797, 21.771], [-14.368, 5.183, 21.771], [-12.981, 9.105, 21.771], [-18.528, 6.49, 21.771], [-17.141, 10.412, 21.771]]}, "run_times": ["search of a film's placings with PET-MAD (104 atoms): 60 s on 16 vCPUs (AMD EPYC).", "r²SCAN+rVV10 relaxation of a slab, 5 runs (24 to 104 atoms): 18 to 117 s each on 16 vCPUs (AMD EPYC, Intel Xeon).", "r²SCAN+rVV10 levels of a slab (104 atoms): 45 s on 16 vCPUs (Intel Xeon)."]}